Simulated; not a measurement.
{"step": "TiBr4* + Si* → TiBr3* + SiBr*", "face": "C54-TiSi₂(131)", "about": "Part of a network of reactions for the thermal atomic layer deposition of TiSi2 on itself. The slab was cut from the crystal at rev-vdW-DF2's lattice (a = 4.805, b = 8.267, c = 8.541 Å), and is 7.5 Å thick, with its lowest 50% of atoms held and Si and Ti outermost. In rev-vdW-DF2 its surface energy is 10% above that of the lowest face that was tried, (111), at chemical potentials midway between those of the film's equilibria with its two neighbouring solids. In rev-vdW-DF2's tests of this slab with Cl, CO and an adatom, a finer k-mesh than the energies' moved an energy of adsorption by up to 0.01 eV (0.8%), a wider cell (where the site was the same) by 0.008 eV (0.5%), and more held layers by 0.01 eV (0.7%), where the percentages are of those energies' mean size. By rev-vdW-DF2's static energies this ending would take up more Si even at the film's Si-poor limit, so a lone fragment here binds to a face that would probably be partly covered. The film is taken to be this form of the crystal, though it may grow in another, or be amorphous.", "method": "Plane-wave PAW DFT in our DFT code. rev-vdW-DF2 made the structures and vibrations, from starts that learned potentials proposed, and r²SCAN+rVV10, optB88-vdW and RPBE are single points on those structures. optB88-vdW is close kin to rev-vdW-DF2, so their agreement shows little, and RPBE has no dispersion, so it binds large fragments too weakly. A star marks what is adsorbed. Each fragment is alone in its cell on a clean face, where a film that grows is crowded and rough. Energies are electronic, with no zero-point energy unless they say so. The slab is Ti24Si48, with its lowest 36 atoms held, in a cell of 1.11 nm² by 22.5 Å, with a dipole correction. Its k-mesh is 2×2 shifted for structures and 3×3 shifted for energies, which are extrapolated from a Gaussian smearing of 0.2 eV. Each energy had a search for lower electronic states. rev-vdW-DF2's also tested for a magnet, and the other methods have spin only where it found one. Wavenumbers are with the slab held still, so by the reduced mass the stretch of a bond to one of its atoms is too low, by up to about half where that atom is much the lighter. Reactants and products are each at their lowest found, and apart, from runs that aren't among those timed here. For a metal complex that any cycle doses, a whole silane, H2, O2, O3 and N2O, that is only among the forms in which it lands from the gas. Atoms count as bonded within 1.22 times the sum of their covalent radii plus 0.1 Å, and hollows of different stacking aren't told apart.", "search": "The learned potential PET-MAD began 18 scans and 40 guesses with the bonds half made, and refined the lowest, which it also tried at 24 other places. Another learned potential climbed from 32 copies of the lowest tops. DFT tried 3 of the lowest paths, and a lower one may exist. Moves between sites and conformers are taken to be faster than the step. One calculator jumped between all these structures, which is the likely cause of any warning on its trajectory's energy.", "known_errors": ["Against 15 barriers of small molecules on Ru, Rh, Ir and NiAl, derived from measurements (three are those of functionals that match molecular beams, one of them RPBE), the mean absolute error was 0.41 eV (46% of the mean size) in rev-vdW-DF2, 0.50 (55%) in r²SCAN+rVV10, 0.35 (39%) in optB88-vdW and 0.16 (18%) in RPBE. On average rev-vdW-DF2 put the 7 from the gas 0.56 eV (77%) too low, the 5 splittings on the surface 0.29 eV (31%) too low and the 3 recombinations 0.28 eV (22%) too high. In rev-vdW-DF2, 29 differences between them of over 0.2 eV (0.87 on average) were 58% off, and 86% had the right sign. So rev-vdW-DF2 missed our pass mark (0.2 eV and 25%, with differences under 50% off and 85% right in sign). RPBE met it. Trends between faces are barely tested. No measured case had a halogen, a precursor or a large ligand, or was on Mo or a silicide.", "In all 26 whole reactions that were checked against tabulated enthalpies (of metal halides, carbonyls and RuO₄), all four methods put the way from the gaseous precursor to the film too far uphill, by a mean 1.6 to 1.9 eV a molecule (47% to 57% of the mean size). Their spread doesn't show this error, and how it's shared among the steps is unknown.", "A random 162 steps were searched again on PET-MAD alone, about three times as hard and from another seed. In rev-vdW-DF2 its top was over 0.1 eV lower (about 14% of a typical barrier) in 24, and that much higher in 11. Only 10 of the lower ones were converged saddles that lead to the products, and those were at most 0.5 eV lower.", "As a test of the program alone, VASP made r²SCAN+rVV10 single points on the same structures for 1099 steps of smaller fragments without spin. Its barriers differed from our DFT code's by a mean 0.004 eV (0.6% of their mean size), and by at most 0.03."], "outcome": "The top is a saddle that was converged on DFT's forces, with a negative curvature along its mode. DFT relaxations from its two sides gave the structures before and after it. Those could stop at 0.05 eV/Å, so either may be a shelf and no true minimum.", "top_above_the_reactants_eV": {"rev-vdW-DF2": 1.06, "r²SCAN+rVV10": 1.11, "optB88-vdW": 1.05, "RPBE": 1.08, "range": "0.06 eV, 6% of their mean size (0.06 eV without RPBE)"}, "reaction_energy_eV": {"rev-vdW-DF2": 0.54, "r²SCAN+rVV10": 0.68, "optB88-vdW": 0.42, "RPBE": 0.21, "range": "0.47 eV, 102% of their mean size (0.26 eV without RPBE)", "signs": "agree"}, "rates": {"about": "By transition-state theory, at kT/h over the highest in free energy of the top and the two sides, with no tunnelling, diffusion or count of equivalent paths. Where two fragments meet, a constant is per site, and is to be multiplied by both coverages. The adsorbate's atoms vibrate harmonically on a rigid slab, with imaginary modes and those under 50 cm⁻¹ raised to that, which understates the entropy of what is loosely bound.", "°C": [200, 300, 400], "forward": {"rev-vdW-DF2_zero_point_change_to_the_top_eV": -0.01, "rev-vdW-DF2_prefactor_over_the_top_at_300_°C_per_s": "6.4e+12", "log10_rate_constant_per_s": {"rev-vdW-DF2": [1.6, 3.5, 4.9], "r²SCAN+rVV10": [1.1, 3.2, 4.6], "optB88-vdW": [1.6, 3.6, 5.0], "RPBE": [1.4, 3.4, 4.8], "range": [0.5, 0.4, 0.4], "range_without_RPBE": [0.5, 0.4, 0.4]}}, "backward": {"rev-vdW-DF2_zero_point_change_to_the_top_eV": 0.0, "rev-vdW-DF2_prefactor_over_the_top_at_300_°C_per_s": "1.3e+12", "log10_rate_constant_per_s": {"rev-vdW-DF2": [6.6, 7.5, 8.2], "r²SCAN+rVV10": [7.6, 8.4, 8.9], "optB88-vdW": [5.4, 6.5, 7.4], "RPBE": [2.9, 4.5, 5.6], "range": [4.7, 3.9, 3.3], "range_without_RPBE": [2.2, 1.9, 1.5]}}}, "in_rev-vdW-DF2": {"apart": {"TiBr4*": "Ti to 2 Si and 3 Ti; Br to 1 Ti (×3); Br to 1 Si and 1 Ti", "Si*": "Si to 3 Si and 2 Ti", "TiBr3*": "Ti to 3 Si and 2 Ti; Br to 1 Ti (×2)", "SiBr*": "Si to 1 Si and 2 Ti; Br to 1 Ti"}, "along_the_path": {"before": {"eV_against_the_top_on_the_structures_mesh": -0.18, "parting_Ti1–Br5_Å": 3.02, "forming_Br5–Si6_Å": 4.06, "bonded": "Ti to 2 Si and 3 Ti; Br to 1 Ti (×3); Br to 1 Si and 1 Ti; Si to 3 Si and 1 Ti"}, "top": {"eV_against_the_top_on_the_structures_mesh": 0.0, "parting_Ti1–Br5_Å": 4.17, "forming_Br5–Si6_Å": 2.84, "bonded": "Ti to 2 Si and 3 Ti; Br to 1 Ti (×4); Si to 3 Si and 1 Ti"}, "after": {"eV_against_the_top_on_the_structures_mesh": -0.12, "parting_Ti1–Br5_Å": 4.01, "forming_Br5–Si6_Å": 2.42, "bonded": "Ti to 2 Si and 3 Ti; Br to 1 Ti (×4); Si to 2 Si and 1 Ti"}}, "at_the_top": {"bonds_to_the_slab_Å": {"Ti1–Si(s)": [2.49, 2.52], "Ti1–Ti(s)": [2.99, 3.11, 3.16], "Br2–Ti(s)": [2.83], "Br3–Ti(s)": [2.54], "Br4–Ti(s)": [2.57], "Br5–Ti(s)": [2.65], "Si6–Si(s)": [2.3, 2.33, 2.66], "Si6–Ti(s)": [3.06]}, "own_bonds_Å": {"Ti1–Br2": 2.47, "Ti1–Br3": 2.58, "Ti1–Br4": 2.51, "Br5–Si6": 2.84}, "bader_charge_e": -0.75, "bader_charges_e": {"Ti1": 1.34, "Br2": -0.56, "Br3": -0.58, "Br4": -0.58, "Br5": -0.56, "Si6": 0.19}, "work_function_eV": {"clean": 4.38, "with_it": 4.74}, "d_band_centre_of_the_bonded_atoms_when_clean_eV": 1.09, "largest_move_of_a_slab_atom_Å": 0.51, "wavenumbers_cm-1": "81i 35 46 52 57 76 79 80 98 124 133 137 153 225 261 266 293 306", "structure_Å": "Ti1 0.00 0.00 1.65; Br2 2.19 -0.96 2.27; Br3 0.67 2.35 2.48; Br4 -2.34 -0.10 2.55; Br5 -1.55 -3.83 2.20; Si6 -2.75 -6.19 1.17; Si(s) -0.51 0.62 -0.71; Ti(s) 2.01 -0.48 -0.52; Ti(s) 1.10 2.46 -0.02; Ti(s) -2.58 -0.69 0.05; Si(s) -0.16 -1.81 -0.10; Ti(s) -1.68 -3.82 -0.45; Si(s) -2.90 -8.15 -0.62; Si(s) -0.94 -6.34 -0.25; Si(s) -3.99 -4.86 -0.29"}}, "run_times": ["a search for a fragment's poses with the learned potential PET-MAD (77 atoms): 963 s on 16 vCPUs (AMD EPYC).", "a search for a step's saddles with the learned potential PET-MAD (78 atoms): 1,339 s on 16 vCPUs (AMD EPYC).", "rev-vdW-DF2 search for a saddle and its ends in our DFT code, with the learned potential PET-MAD choosing the steps, 2 runs (78 atoms): 241 to 294 s each on 16 vCPUs (AMD EPYC).", "rev-vdW-DF2 relaxation of a slab in our DFT code (72 atoms): 31 s on 16 vCPUs (AMD EPYC).", "rev-vdW-DF2 single point on a slab in our DFT code, with a search for lower electronic states, 3 runs (72 to 78 atoms): 17 to 225 s each on 16 vCPUs (AMD EPYC, Intel Xeon).", "r²SCAN+rVV10 single point on a slab in our DFT code, with a search for lower electronic states, 2 runs (72 to 78 atoms): 97 to 134 s each on 16 vCPUs (AMD EPYC, Intel Xeon).", "optB88-vdW single point on a slab in our DFT code, with a search for lower electronic states, 2 runs (72 to 78 atoms): 27 to 41 s each on 16 vCPUs (AMD EPYC).", "RPBE single point on a slab in our DFT code, with a search for lower electronic states, 2 runs (72 to 78 atoms): 19 to 38 s each on 16 vCPUs (AMD EPYC, Intel Xeon).", "searches for saddles and their ends with a learned potential, and not DFT (78 atoms): 18 s on one shared H100.", "rev-vdW-DF2 force constants of an adsorbate by finite differences in our DFT code (78 atoms): 449 s on 16 vCPUs (AMD EPYC)."]}